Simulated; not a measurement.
{"formula": "Y2IrSn", "space_group": "P4/mmm", "property": "optical response and colour of a metal", "method": {"name": "r²SCAN", "program": "dft", "known_error": "In our tests on 21 metals, its reflectance near 633 nm missed the measured one by 4 percentage points in the median, but by 19 to 28 in copper, TiN and AuAl₂, and in an earlier test by 38 in VN."}, "notes": ["The spectrum is that of independent particles, without local fields or spin–orbit coupling. The free electrons' damping isn't calculated, but taken as 0.1 eV. The transitions between bands are smeared by 0.1 eV, and their lifetimes, which would smooth peaks and dips, are left out.", "A reflectance is a flat surface's at normal incidence, and the colour is that of its mirror reflection in daylight. They and ε are means over polarisations. The film is free-standing and has that mean ε, and the sunlight is AM1.5G. The sphere is far smaller than the wavelength, and a value for a range is a mean over photon energy.", "The lowest plasmon is taken as the first energy at which ε₁ rises through zero with an ε₂ under 2, or under 5 if that zero is sharp. The strongest peak of energy loss can lie far higher. Over 8 eV ε₁ often grazes zero, so the plasmon can be many eV wide, and another zero could have counted. Its energy hasn't been tested against measurement."], "structure": {"cell": {"a": 3.409, "c": 8.046}, "sites": [["Y", "2g", 0, 0, 0.2128], ["Ir", "1c", 0.5, 0.5, 0], ["Sn", "1d", 0.5, 0.5, 0.5]], "relaxed_in": "r²SCAN", "starting_structure": "a calculated one from the Alexandria database"}, "values": {"unscreened_plasma_energy_of_free_electrons_eV": 4.93, "least_unscreened_plasma_energy_over_polarisations_eV": 4.46, "polarisation_of_plasmon_and_onset": "across c", "lowest_plasmon_eV": 12.76, "interband_onset_eV": null, "reflectance_percent": {"450 nm": 50, "550 nm": 49, "633 nm": 55, "650 nm": 56}, "permittivity_at_633_nm": {"ε1": -2.4, "ε2": 18}, "interband_ε2": {"0.5 eV": 21, "0.75 eV": 22, "1 eV": 28, "1.25 eV": 32, "1.5 eV": 30, "2 eV": 17, "3 eV": 14, "5 eV": 10}, "plasmonic_quality_−ε1/ε2_at_633_nm": 0.14, "colour_CIELAB": {"L*": 76, "a*": 5, "b*": 0, "C*": 5}, "sunlight_absorbed_by_an_opaque_piece_percent": 42, "daylight_through_a_10_nm_film_percent": 27, "width_of_hyperbolic_range_eV": 0.0, "absorption_of_a_small_sphere_in_water_um2_per_um3": {"400 to 700 nm": 16, "700 to 1350 nm": 4.9}, "mean_interband_ε2_from_800_to_2500_nm": 27}, "ground_state": {"method": "r²SCAN", "program": "dft", "energy_above_hull_meV_per_atom": 93, "magnetic_order": "none"}, "notes_on_the_results": {"notes": ["The free electrons' plasma energy is 4.93 eV (5.2 across c and 4.5 along c). The plasmon is given for light polarised across c, where the crystal conducts best. That polarisation's ε₁ first rises through zero at 0.92 eV, but with an ε₂ of 29 that is too damped to count as a plasmon. The lowest zero that is sharp, or has little loss, is the plasmon at 12.76 eV.", "Up to 8 eV, the mean ε₂ of the transitions between bands has a local peak of 33 at 1.3 eV. For light polarised across c, the ε₂ of the transitions between bands is already over 1 at 0.3 eV, the lowest energy that is looked at, so no onset is given. A clear window, in which it stays under 1 just above the plasmon, is looked for only where the plasmon lies under 5 eV.", "At 633 nm, depending on the polarisation, it reflects 55% across c and 53% along c, a contrast of 2 points.", "The absorption of a small sphere of it in water has no strong, clear peak between 0.5 and 5 eV, but rises to 55 μm² per μm³ by 5 eV. The sphere's plasmon needs ε₁ near −3.5 and a small ε₂.", "From 2.62 eV to 4.96 eV, ε₁ is negative for one polarisation and positive for another, and that is the widest of several such stretches. But to count as hyperbolic it has to be larger in size than ε₂ in both, and no such range is 0.05 eV wide. Within that stretch it comes nearest at 3.68 eV, where ε is −3.6 + 12i across c and 3.1 + 11i along c.", "The remaining notes are on the crystal's structure and ground state.", "Another structure of this formula, one from Alexandria in space group P2_1/m, lies 85 meV per atom below the crystal."]}, "run_times": {"this_property": ["r²SCAN single point with independent-particle optics (4 atoms, 648 k-points, 324-point k-mesh for the optics, 70 bands, k·p interpolation between the k-points): 53 s on 4 vCPUs (Intel Xeon)."]}}